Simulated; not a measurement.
{"formula": "NaNbS2", "space_group": "P6_3/mmc", "property": "electric field gradients and quadrupole couplings", "method": {"name": "r²SCAN", "program": "dft", "known_error": "In our tests on 74 crystals, 83 quadrupole couplings of various elements lay typically 10% from the measured ones, and within 25% four times in five, though small ones can be far off."}, "notes": ["The gradients are for atoms at rest. Vzz is the tensor's principal value of largest size. A coupling is the size of eQVzz/h, for the isotope's tabulated quadrupole moment Q (Stone, IAEA, INDC(NDS)-0833, 2021)."], "values": {"sites": {"Na": {"Vzz_1e21_V_per_m2": -0.96, "asymmetry": 0.0, "Vzz_axis": "along c", "isotope": "23Na", "quadrupole_coupling_size_MHz": 2.4, "highest_NQR_line_MHz": 1.2}, "Nb": {"Vzz_1e21_V_per_m2": -3.68, "asymmetry": 0.0, "isotope": "93Nb", "quadrupole_coupling_size_MHz": 28.4, "highest_NQR_line_MHz": 4.74}, "S": {"Vzz_1e21_V_per_m2": -1.67, "asymmetry": 0.0, "isotope": "33S", "quadrupole_coupling_size_MHz": 2.8, "highest_NQR_line_MHz": 1.4}}}, "structure": {"cell": {"a": 3.416, "c": 14.148}, "sites": [["Na", "2a", 0, 0, 0], ["Nb", "2b", 0, 0, 0.25], ["S", "4f", "1/3", "2/3", 0.1402]], "relaxed_in": "r²SCAN", "starting_structure": "a measured one from the Crystallography Open Database"}, "ground_state": {"method": "r²SCAN", "program": "dft", "energy_above_hull_meV_per_atom": 0, "magnetic_order": "none"}, "notes_on_the_results": {"notes": ["The remaining notes are on the crystal's structure and ground state.", "At its size, the gap in r²SCAN is typically 20 to 40% too narrow, by our tests, and can be under half the real one."]}, "run_times": {"this_property": ["r²SCAN single point with electric field gradients (8 atoms, 363 k-points): 5 s on 4 vCPUs (AMD EPYC)."]}}